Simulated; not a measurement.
{"property": "hyperfine couplings of a paramagnetic defect, as ESR and ENDOR would see them", "host": "silicon", "formula": "Si", "defect": "Co on a site of Si", "symbol": "Co_Si", "charge": 0, "spin_S": "1/2", "method": "Every coupling is calculated by DFT, and not measured, in the plane-wave PAW program VASP 6.6.1 (a patched build), with the tensors as in Szász, Hornos, Marsman and Gali (Phys. Rev. B 88, 075202). Each is under its method's name: the screened hybrid HSE06; DD-PBE0, an unscreened hybrid with a share of 1/ε∞ = 0.089 of exact exchange (with ε∞ from HSE06 in our DFT code); the meta-GGA r²SCAN; or the GGA PBEsol. With less exact exchange a trapped carrier tends to spread further. The cell has 216 sites, on r²SCAN's lattice from our DFT code, with the Γ point alone, a cutoff of 400 eV and the PAW files Co_pv and Si_GW. The starting structure and the spin came from an earlier search over sites, shapes and spins, in r²SCAN and HSE06 in our DFT code. That state was first relaxed more tightly in HSE06 in that program. HSE06 relaxed it at that spin, aiming at forces under 0.05 eV/Å. Each method was then made self-consistent at that one structure and spin, from HSE06's orbitals. To show the one k-point's error, which is probably smaller in the hybrids, PBEsol was also run on a 2×2×2 Monkhorst–Pack mesh. The contact term includes VASP's perturbative term for the core's polarisation at Co, which VASP finds with a GGA's potential in every method. It leaves out the frozen core's polarisation at Si. The calculation is scalar-relativistic, with no spin–orbit coupling, and so has no g shift and no orbital term. It has no vibrations either. Nuclear spins, moments and abundances are from EasySpin's table, after Stone (IAEA INDC(NDS)-0658 and 0650).", "lab_check": "For transition-metal guests' own nuclei, the method missed its check against 28 measured couplings: HSE06's median error in a coupling's size was 39%, with 8 within 30%. DD-PBE0's was 39%, r²SCAN's 51% and PBEsol's 48%. Even the 16 d³ and d⁵ ions of V to Fe, which have little orbital moment, were all too small in size in HSE06, by 30 to 57%. The 5 d⁷ and d⁸ ions of Co, Ni and Cu, whose orbital term is left out, were all too large, by 15 to 216%. For nuclei other than transition-metal guests' own, the method passed its check against 73 measured couplings of 45 centres: HSE06's median error in a coupling's size was 7%, with 65 within 30%. DD-PBE0's was 7%, r²SCAN's 10% and PBEsol's 19%. HSE06's median error in 16 measured quadrupole couplings' sizes was 8%, and 58 of 71 centres had the point group of their source's model. Signs weren't checked, and many of the measured values were read from abstracts or from others' tables. Another 8 measured centres have no finished calculation.", "known_error": "In tests in HSE06 on a few centres, the largest coupling of the atom with the most spin changed by up to 7% in a cell twice as large (5 centres, in SiC, AlN, Si₃N₄ and HfO₂), by up to 3% with a higher cutoff and finer grids (9 centres), and by under 1% when relaxed further (10). In the first two of those tests, weaker couplings changed by up to 11% and 6%. All of those were at the Γ point. For five more centres in smaller cells of InGaZnO₄, In₂O₃ and ZnO, three of them at a mean-value point, the higher cutoff and finer grids changed none by over 4%. In narrower gaps the spin reaches further, and the errors are larger: for Se⁺ in Si, in PBEsol, 512 sites on a mesh changed the nearest Si's coupling by about 20%, and a weaker one by over a factor of two. Each PAW file was tested on a few small radicals or free ions, against all-electron X2C in PySCF in the same functional, with the coupling's operator by our own code. Each isotope below has VASP's error in a for the worst test with s-like spin, and for the worst with pure p or d spin, whose a comes from polarisation alone, where there was such a test. Those errors are percentages of the all-electron HSE06 value, and a positive one lies on the side away from zero. With p or d spin, much of r²SCAN's and PBEsol's difference from HSE06 in a is this error in the core's treatment, so b and the atoms' spins compare the functionals more fairly. The field gradients weren't tested in that way. Quadrupole couplings of B, Zn, Ga, Ge and In may be somewhat off. Searching 47 defects again, with three times the random moves, found a state that was over 0.1 eV lower at 5 of their 154 stable charges (3%), all in oxides.", "definitions": "Couplings are for H = S·A·I, with the state's whole spin S, and include the sign of the isotope's magnetic moment. The isotropic part a is the contact term. The axial part b is half of the dipolar principal value of largest size, so an axial tensor has a + 2b along its axis and a − b across it. At g = 2, 28.0 MHz splits a line by 1 mT. Vzz is the electric field gradient's principal value of largest size, and η is |Vxx − Vyy|/|Vzz|. In the methods other than HSE06, b and Vzz are from the principal values whose axes lie nearest to HSE06's. An atom's spin is the net spin, in electrons, of all the space that is nearer to it than to any other atom, so a vacancy's is shared among its neighbours. The parts by angular momentum are those within its PAW sphere, which misses much of a diffuse orbital and can take in some of a neighbour's. Places are in Å from the defect's middle. They and the axes are in the Cartesian frame of the primitive cell below. A small v is a vacancy.", "notes": ["In PBEsol and PBEsol on the mesh most of the spin has spread or moved to other atoms than HSE06's, as when the level falls in a band, so the values there aren't of the same state.", "Spin lies in the d shell of Co. Except in high-spin d⁵ and octahedral d³, the missing orbital term can change its couplings by up to a factor of three, or even their sign."], "structure_in_HSE06": {"in_words": "One Co lies on a 4-fold site of Si, with 4 Si at 2.32 to 2.33 Å.", "atoms_as_element_x_y_z_spin": ["Co 0.00 0.00 0.00 1.79", "Si -1.30 1.42 1.30 -0.11", "Si 1.30 -1.42 1.30 -0.11", "Si 1.30 1.42 -1.30 -0.11", "Si -1.30 -1.42 -1.30 -0.11"]}, "spin_on_all_atoms_by_element": {"HSE06": {"Co": 1.79, "Si": -0.79}, "DD-PBE0": {"Co": 1.02, "Si": -0.02}, "r²SCAN": {"Co": 1.15, "Si": -0.15}, "PBEsol": {"Co": 0.57, "Si": 0.43}, "PBEsol on the mesh": {"Co": 0.65, "Si": 0.35}}, "isotopes": {"⁵⁹Co": {"I": "7/2", "γ/2π_MHz/T": 10.077, "Q_barn": 0.42, "natural_abundance_percent": 100.0, "tests_on_radicals": {"with pure d spin": {"all_electron_a_in_HSE06_MHz": -307, "VASP's_error_percent": {"HSE06": 6, "r²SCAN": 34, "PBEsol": 7}}}}, "²⁹Si": {"I": "1/2", "γ/2π_MHz/T": -8.465, "natural_abundance_percent": 4.6832, "tests_on_radicals": {"with s-like spin": {"all_electron_a_in_HSE06_MHz": -416, "VASP's_error_percent": {"HSE06": 1, "r²SCAN": -5, "PBEsol": 2}}, "with pure p spin": {"all_electron_a_in_HSE06_MHz": -145, "VASP's_error_percent": {"HSE06": 3, "r²SCAN": -15, "PBEsol": 8}}, "VASP's_error_in_b_in_HSE06_percent": -1}}}, "about_the_shells": "No symmetry was imposed on the runs. The approximate point group has those of the crystal's operations that keep the nearby atoms within 0.07 Å (0.2 Å in a flexible network, if its bonds match), and the main spins and their couplings within 15%, in HSE06 or on a mesh if one was run. Spins and tensors are averaged over it, since the supercell and its k-point often have less symmetry than the defect. Where they split like nuclei by more than that, the group found is too low. A shell is the nuclei of one element that lie about as far from the defect's middle and whose principal values match within about 5% of the largest, by symmetry or by chance. Its values are their mean, and its place, neighbours and axis are those of one of them. Only the defect's own atoms, those with the most spin and the most strongly coupled are given, and none that lies nearly as close to the defect's image in the next cell. The values are for one frozen structure, whose spin can be gathered on fewer atoms than ESR finds. A real centre that hops or tunnels between like distortions shows their average, and one on another of the host's sites may differ.", "approximate_point_group": "D2d", "shells": [{"nucleus": "⁵⁹Co", "count": 1, "role": "the defect's own and the one with the most spin in HSE06", "place_Å": "0.00 0.00 0.00", "neighbours": "4 Si at 2.32 to 2.33 Å", "spin_on_each_atom": {"HSE06": 1.79, "DD-PBE0": 1.022, "r²SCAN": 1.152, "PBEsol": 0.575, "PBEsol on the mesh": 0.647}, "spin_in_its_sphere_in_HSE06": {"s": 0.013, "p": -0.015, "d": 1.72}, "isotropic_a_MHz": {"HSE06": -110, "DD-PBE0": -65.3, "r²SCAN": -36.6, "PBEsol": -29.5, "PBEsol on the mesh": -34.6}, "core's_part_of_a_in_HSE06_MHz": -446, "axial_b_MHz": {"HSE06": -2.89, "DD-PBE0": -29.8, "r²SCAN": -21.0, "PBEsol": -23.3, "PBEsol on the mesh": -28.1}, "principal_values_in_HSE06_MHz": [-115, -107, -107], "axis_of_b_in_HSE06": "0.00 1.00 0.00", "quadrupole_coupling_eQVzz/h_MHz": {"HSE06": -89.7, "DD-PBE0": -56.3, "r²SCAN": -58.8, "PBEsol": -32.8, "PBEsol on the mesh": -30.8}, "η_in_HSE06": 0.0}, {"nucleus": "²⁹Si", "count": 4, "place_Å": "1.30 -1.42 1.30", "from_the_nearest_atom_with_the_most_spin_Å": 2.33, "neighbours": "1 Co at 2.33 Å and 3 Si at 2.35 to 2.39 Å", "spin_on_each_atom": {"HSE06": -0.106, "DD-PBE0": -0.007, "r²SCAN": -0.021, "PBEsol": 0.039, "PBEsol on the mesh": 0.03}, "spin_in_its_sphere_in_HSE06": {"s": -0.009, "p": -0.057}, "isotropic_a_MHz": {"HSE06": 68.9, "DD-PBE0": 19.2, "r²SCAN": 30.5, "PBEsol": -1.62, "PBEsol on the mesh": -4.72}, "axial_b_MHz": {"HSE06": 15.2, "DD-PBE0": 2.64, "r²SCAN": 4.01, "PBEsol": -4.12, "PBEsol on the mesh": -2.64}, "principal_values_in_HSE06_MHz": [99.4, 55.1, 52.3], "axis_of_b_in_HSE06": "0.62 -0.48 0.62"}, {"nucleus": "²⁹Si", "count": 8, "place_Å": "-0.01 2.75 -2.72", "from_the_nearest_atom_with_the_most_spin_Å": 3.87, "neighbours": "4 Si at 2.35 to 2.36 Å", "spin_on_each_atom": {"HSE06": 0.001, "DD-PBE0": 0.008, "r²SCAN": 0.007, "PBEsol": 0.013, "PBEsol on the mesh": 0.012}, "spin_in_its_sphere_in_HSE06": {"s": 0.001, "p": -0.001}, "isotropic_a_MHz": {"HSE06": -9.13, "DD-PBE0": -7.7, "r²SCAN": -7.22, "PBEsol": -7.28, "PBEsol on the mesh": -9.43}, "axial_b_MHz": {"HSE06": -0.61, "DD-PBE0": -1.04, "r²SCAN": -0.98, "PBEsol": -1.26, "PBEsol on the mesh": -1.12}, "principal_values_in_HSE06_MHz": [-10.4, -9.08, -7.94]}, {"nucleus": "²⁹Si", "count": 4, "place_Å": "2.66 0.01 -2.67", "from_the_nearest_atom_with_the_most_spin_Å": 3.77, "neighbours": "4 Si at 2.36 to 2.39 Å", "spin_on_each_atom": {"HSE06": -0.021, "DD-PBE0": -0.006, "r²SCAN": -0.007, "PBEsol": 0.003, "PBEsol on the mesh": 0.003}, "spin_in_its_sphere_in_HSE06": {"s": -0.001, "p": -0.008, "d": -0.001}, "isotropic_a_MHz": {"HSE06": 3.74, "DD-PBE0": 1.53, "r²SCAN": 2.76, "PBEsol": -0.69, "PBEsol on the mesh": -2.6}, "axial_b_MHz": {"HSE06": 2.79, "DD-PBE0": 0.93, "r²SCAN": 1.14, "PBEsol": 0.61, "PBEsol on the mesh": 0.46}, "principal_values_in_HSE06_MHz": [9.31, 1.82, 0.07], "axis_of_b_in_HSE06": "0.68 -0.29 -0.68"}, {"nucleus": "²⁹Si", "count": 4, "place_Å": "-4.05 1.36 4.05", "from_the_nearest_atom_with_the_most_spin_Å": 5.89, "neighbours": "4 Si at 2.36 to 2.38 Å", "spin_on_each_atom": {"HSE06": -0.017, "DD-PBE0": -0.008, "r²SCAN": -0.009, "PBEsol": -0.003, "PBEsol on the mesh": -0.002}, "spin_in_its_sphere_in_HSE06": {"s": -0.001, "p": -0.007, "d": -0.001}, "isotropic_a_MHz": {"HSE06": 4.28, "DD-PBE0": 2.56, "r²SCAN": 4.05, "PBEsol": 1.12, "PBEsol on the mesh": -0.61}, "axial_b_MHz": {"HSE06": 2.38, "DD-PBE0": 1.0, "r²SCAN": 1.21, "PBEsol": 0.31, "PBEsol on the mesh": 0.33}, "principal_values_in_HSE06_MHz": [9.05, 2.08, 1.72], "axis_of_b_in_HSE06": "0.63 -0.44 -0.63"}, {"nucleus": "²⁹Si", "count": 8, "place_Å": "-4.09 4.10 1.36", "from_the_nearest_atom_with_the_most_spin_Å": 5.95, "neighbours": "4 Si at 2.35 to 2.36 Å", "spin_on_each_atom": {"HSE06": -0.003, "DD-PBE0": 0.006, "r²SCAN": 0.005, "PBEsol": 0.011, "PBEsol on the mesh": 0.01}, "spin_in_its_sphere_in_HSE06": {"p": -0.002}, "isotropic_a_MHz": {"HSE06": -4.14, "DD-PBE0": -7.52, "r²SCAN": -7.71, "PBEsol": -10.8, "PBEsol on the mesh": -12.2}, "axial_b_MHz": {"HSE06": 0.58, "DD-PBE0": -0.81, "r²SCAN": -0.69, "PBEsol": -1.52, "PBEsol on the mesh": -1.04}, "principal_values_in_HSE06_MHz": [-4.89, -4.56, -2.98], "axis_of_b_in_HSE06": "0.72 -0.44 -0.53"}, {"nucleus": "²⁹Si", "count": 4, "place_Å": "5.43 0.00 -5.43", "from_the_nearest_atom_with_the_most_spin_Å": 7.68, "neighbours": "4 Si at 2.36 to 2.37 Å", "spin_on_each_atom": {"HSE06": -0.008, "DD-PBE0": -0.004, "r²SCAN": -0.005, "PBEsol": -0.001, "PBEsol on the mesh": -0.001}, "spin_in_its_sphere_in_HSE06": {"p": -0.003}, "isotropic_a_MHz": {"HSE06": 1.77, "DD-PBE0": 1.14, "r²SCAN": 2.02, "PBEsol": 0.75, "PBEsol on the mesh": -0.34}, "axial_b_MHz": {"HSE06": 1.15, "DD-PBE0": 0.49, "r²SCAN": 0.62, "PBEsol": 0.2, "PBEsol on the mesh": 0.16}, "principal_values_in_HSE06_MHz": [4.07, 0.67, 0.57], "axis_of_b_in_HSE06": "0.67 -0.31 -0.67"}], "agreement_between_methods": {"about": "Each is against HSE06. The overlap is 1 − Σ|s − s′|/Σ(|s| + |s′|) over all atoms, and is 1 where their spins are the same. The counts and the mean are over the shells above that have a principal value of 5 MHz or more in HSE06, and the mean is of the changes' sizes, in the principal value whose axis lies nearest to that of HSE06's largest.", "DD-PBE0": {"overlap_of_the_atoms'_spins": 0.61, "shells_with_the_same_sign_of_a": "5 of 5", "same_strongest_shell": true, "mean_change_in_the_largest_principal_value_percent": 40}, "r²SCAN": {"overlap_of_the_atoms'_spins": 0.69, "shells_with_the_same_sign_of_a": "5 of 5", "same_strongest_shell": true, "mean_change_in_the_largest_principal_value_percent": 36}, "PBEsol": {"overlap_of_the_atoms'_spins": 0.34, "shells_with_the_same_sign_of_a": "3 of 5", "same_strongest_shell": true, "mean_change_in_the_largest_principal_value_percent": 65}}, "host_crystal": {"space_group": "Fd-3m", "primitive_cell_Å": ["0.0000 2.7221 -2.7221", "-2.7221 -2.7221 0.0000", "0.0000 2.7221 2.7221"], "supercell_matrix": [[-3, -6, -3], [-3, 0, 3], [-3, 0, -3]], "nearest_image_Å": 16.3}, "run_times": ["a rough start in PBEsol or PBEsol+U, an HSE06 relaxation, and the couplings in HSE06 and then in the three other methods, and in PBEsol on a mesh, in VASP (216 atoms): 8,927 s on 32 vCPUs (Intel Xeon)."]}